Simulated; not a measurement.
{"formula": "C5H9Br3O2", "space_group": "P2_1/m", "property": "spin–orbit splittings at the band edges", "method": {"name": "r²SCAN with spin–orbit coupling", "program": "dft", "known_error": "In our tests on 11 semiconductors with no atom heavier than tellurium, r²SCAN's split-off energies were typically 5% under the measured ones (in Carrier and Wei, arXiv:cond-mat/0403409), while its gaps are usually too narrow, and its spin splittings have had only one test against measurement (Sakano et al., arXiv:1205.3005)."}, "notes": ["The bands, and so the gap, were made self-consistent with spin–orbit coupling, with no atom moved.", "The crystal has an inversion, which with time reversal keeps every level twofold, so no band's spins are split.", "Coordinates of k are in the reciprocal axes of the conventional cell.", "The remaining notes are on the crystal's structure and ground state.", "In a crystal of molecules, the gap in r²SCAN+rVV10 was typically 35 to 45% narrower than by G₀W₀ in our tests."], "structure": {"cell": {"a": 4.064, "b": 18.967, "c": 5.933, "beta": 106.84}, "sites": [["C", "2e", 0.0323, 0.25, 0.3684], ["C", "4f", 0.3461, 0.5202, 0.7674], ["C", "4f", 0.4949, 0.5724, 0.9631], ["H", "2e", 0.7619, 0.25, 0.3601], ["H", "4f", 0.0729, 0.5111, 0.7494], ["H", "4f", 0.235, 0.0834, 0.0238], ["H", "4f", 0.3512, 0.6218, 0.9324], ["H", "4f", 0.3733, 0.5397, 0.6005], ["O", "4f", 0.4734, 0.5454, 0.1836], ["Br", "2e", 0.058, 0.25, 0.0469], ["Br", "4f", 0.2388, 0.1654, 0.5334]], "relaxed_in": "r²SCAN+rVV10", "starting_structure": "a measured one from the Crystallography Open Database"}, "values": {"r²SCAN_gap_without_the_coupling_eV": 2.75, "r²SCAN_gap_with_the_coupling_eV": 2.76, "valence_top_at": "zone-boundary point k = (0.5, 0, 0)", "conduction_bottom_at": "zone-boundary point k = (0, 0, 0.5)", "valence_spin_splitting_meV": 0, "valence_spin_splitting_coefficient_α_eV_Å": 0, "conduction_spin_splitting_meV": 0, "conduction_spin_splitting_coefficient_α_eV_Å": 0}, "ground_state": {"method": "r²SCAN+rVV10", "program": "dft", "energy_above_hull_meV_per_atom": 257, "magnetic_order": "none"}, "notes_on_the_results": {"notes": ["Without the coupling, neither edge is a threefold level that lies clear of the other bands, so no split-off energy is given.", "The remaining notes are on the crystal's structure and ground state.", "Its volume ends 7% smaller than in the measured structure from which it began. The calculation leaves out thermal and zero-point expansion."]}, "run_times": {"this_property": ["r²SCAN single point (38 atoms, 20 k-points): 9 s on 4 vCPUs (Intel Xeon).", "r²SCAN single point (38 atoms, 108 k-points): 21 s on 16 vCPUs (Intel Xeon).", "r²SCAN single point with band energies, 3 runs (38 atoms, 20 k-points): from 4 s (bands at 20 k-points) to 13 s (bands at 31 k-points) on 16 vCPUs, summing to 29 s.", "r²SCAN+SOC single point with band energies (38 atoms, 20 k-points, with a search for the band edges over many further k-points): 10 s on 16 vCPUs (AMD EPYC).", "Together these used 17 vCPU-minutes."]}}